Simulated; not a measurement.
{"formula": "MgCo2Ga", "space_group": "P4/mmm", "property": "Bader charges", "method": {"name": "r²SCAN, with Bader's analysis of the density", "program": "our DFT code", "known_error": "In our tests on over 100 crystals, our DFT code's and VASP's mean charges of an element differed by 0.01 e in the median, and by about 0.3 e at most, in perchlorates, where our DFT code's match a calculation with all the electrons."}, "notes": ["A Bader charge is not an oxidation state: in a salt it's usually smaller, and in an alloy it also counts how the atoms share the space.", "Our own script averages the atoms' charges, and gives any maximum of the density on a bond between two like atoms of a non-metal or metalloid to those atoms.", "Electrons between the atoms, as in an electride, count as an atom's unless the density has a maximum there.", "The remaining notes are on the crystal's structure and ground state.", "r²SCAN puts the magnetic metals Cr, Fe and Co too low in energy beside many of their compounds, so one that has been made can seem unstable, most of all where that element is among its competing phases.", "r²SCAN can give a metal moments that are too large, or that the real one lacks, and can choose the wrong order."], "caution": "The crystal's structure or ground state is in some doubt; see the notes after the results.", "structure": {"cell": {"a": 2.985, "c": 5.874}, "sites": [["Mg", "1a", 0, 0, 0], ["Co", "2h", 0.5, 0.5, 0.2756], ["Ga", "1b", 0, 0, 0.5]], "relaxed_in": "r²SCAN", "starting_structure": "a calculated one from the Alexandria database"}, "values": {"mean_charges_e": {"Mg": 1.56, "Co": -0.82, "Ga": 0.07}, "mean_basin_volumes_Å3": {"Mg": 5.3, "Co": 17.0, "Ga": 13.1}}, "ground_state": {"method": "r²SCAN", "program": "our DFT code", "energy_above_hull_meV_per_atom": 161, "magnetic_order": "antiferromagnetic"}, "repeats": [{"of": "Bader's analysis", "report": ["The program critic2 divided VASP's r²SCAN density of our DFT code's structure among the atoms by Bader's method.", "Bader charges, in e, as each element's mean: Mg +1.52, Co −0.80 and Ga +0.08."]}], "notes_on_the_results": {"notes": ["The remaining notes are on the crystal's structure and ground state.", "Another structure of this formula, one built by analogy with a form of MgNi₂Ga, in space group Fm-3m, lies 9 meV per atom below the crystal.", "In its magnetic order, a distortion strains the crystal by up to 2.0%, which is averaged out in the structure that is given."]}, "run_times": {"this_property": ["Our DFT code, r²SCAN single point with Bader charges (8 atoms, 2,048 k-points, spin-polarised): 73 s on 16 vCPUs (AMD EPYC)."]}}